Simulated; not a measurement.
{"material": "amorphous SiO₂/largely crystalline HfO₂ with an oxide layer of Tm", "family": "dipole layers between amorphous silica and largely crystalline hafnia", "design": {"dopant": "Tm", "codopant": null, "share": 50}, "added_cations_1e14_per_cm2": {"Tm": 7.26}, "method": "Learned potentials made this structure. NEP89 quenched the two films, and PET-MAD relaxed them, and then, with every mass set to 25 u, melted the middle of the stack at 5000 K, held it at 3200 K for 4.5 ps, cooled it to 1400 K in 9 ps and then to 100 K, and relaxed it. r²SCAN in our DFT code at 500 eV (PAW, Γ point, dipole correction) then relaxed it for up to 12 steps, towards 0.12 eV/Å. Atoms tagged 0 stayed where the potentials put them, and those tagged 2 moved as one body. The undoped stacks' and crystalline oxides' values were calculated beforehand in our DFT code, with the same PAW files. A threshold shift is the vacuum step of a blank, which is the same stack with a layer of HfO₂, less this stack's. The learned potential is poor for open 4f shells, so it melted Lu in place of Tm, and only the DFT relaxation tells the two apart. There Tm is trivalent, with its 4f electrons held in the core, so their levels are left out of the gap.", "check_against_measurements": "This method missed its check: for six elements, differences between mean shifts were 0.32 V off, where 0.25 was allowed and predicting no change gives 0.44. That supports a large change's direction, and not its size. The other quantities are unchecked. No measured shift was compared for Tm.", "limits": "There is no silicon channel, gate metal or fixed charge, and the layer was put at the interface by hand. The potentials have no explicit long-range electrostatics. PET-MAD's energies favour large dipoles more than r²SCAN's do, so it probably exaggerates differences between layers. The slab's free faces can set its gap. The melt's height is fixed by an assumed volume for each oxide, which the added thickness mostly repeats.", "note": "This is one small glass. Its step scatters from glass to glass by 0.6 to 1.2 V, depending on the layer, so only the mean of many is a prediction. A state's shares are as our DFT code divides it among the atoms, and another division would give other shares.", "caution": "Some of these results are doubtful; see the notes after them.", "zero_of_the_shifts": "The blank only adds HfO₂ to HfO₂, which should shift nothing, yet its vacuum step lies 0.26 ± 0.05 V from that of the stack with no layer, for an unknown cause. So the zero of these shifts is unsure by about that much, and those from the blank were mostly more negative than the measured ones.", "threshold_shift_of_all_cells_V": {"mean": -0.266, "standard_error": 0.083, "cells": 126, "mean_from_the_stack_with_no_layer": -0.01}, "r2SCAN": {"vacuum_step_hafnia_less_silica_eV": -1.722, "slab_gap_eV": 3.509, "highest_filled_state_shares": {"Si": 0.04, "O": 0.95, "Hf": 0.0, "Tm": 0.01}, "lowest_empty_state_shares": {"Si": 0.0, "O": 0.44, "Hf": 0.56, "Tm": 0.0}, "threshold_shift_V": -0.191, "largest_force_left_eV_per_angstrom": 0.489, "dopants": {"Tm": {"effective_coordination_number": 5.33, "oxygen_bond_angstrom": 2.227, "share_of_its_oxygens_on_Si": 0.6, "share_of_its_oxygens_on_Hf": 0.37}}, "Si_O_Si_bridges": 40, "oxygens_on_one_Si": 16, "O_O_bonds": 0}, "structure_from_the_learned_potentials": {"cell_angstrom": [10.5, 10.5, 29.0], "elements": "Si Si O O O O Si Si O Si Si Si O O Si O O O O O Si Si Si O Si Si O O Si Si O Si O O O O O Si Si O O O O O O O O O O O Si O Si O O O Si O O O Si O O O O O O O O Si Si O O O O O O O O Hf Hf O Hf Hf O O Hf O O Hf Hf O O O Hf O O O O O O O Hf O O Hf Hf Hf Hf O O Hf Hf O O O Hf Hf O O O O O O Hf O O Hf Hf O O O O Hf O O Hf O O O Hf O Hf O O Tm Tm O O O O O Tm O Tm O O Tm Tm O Tm O O Tm", "tags": "01010001011101111101010101100000111011110001101110110101101000011001101012222211222222211221121212121111111222211221222111212212121221111122111111111111111111111111", "positions_angstrom": [[0.085, 1.847, 6.221], [0.952, 7.954, 9.106], [5.733, 1.923, 8.884], [0.625, 2.093, 11.843], [9.48, 2.924, 5.59], [9.494, 8.159, 6.161], [8.336, 3.964, 6.217], [1.245, 10.487, 15.078], [6.788, 7.422, 5.932], [3.732, 4.11, 11.201], [6.848, 2.014, 10.086], [0.505, 0.607, 12.414], [6.843, 3.628, 5.642], [3.684, 5.643, 10.694], [4.637, 6.953, 10.957], [10.467, 4.597, 12.401], [6.116, 6.297, 11.017], [9.803, 10.311, 11.629], [8.656, 5.58, 6.113], [9.577, 7.482, 18.056], [0.212, 9.227, 6.512], [9.973, 3.222, 11.599], [4.4, 2.756, 8.489], [8.629, 2.717, 12.249], [8.275, 7.118, 6.593], [8.892, 6.902, 9.523], [0.902, 8.42, 10.678], [4.267, 8.167, 5.15], [3.259, 9.254, 5.9], [3.869, 7.798, 8.268], [1.657, 8.867, 5.789], [5.261, 3.991, 5.904], [7.307, 1.017, 13.904], [8.425, 5.572, 10.254], [2.354, 1.127, 15.238], [4.216, 2.88, 5.278], [4.094, 7.779, 12.182], [6.193, 0.36, 12.896], [6.556, 8.485, 14.54], [3.634, 3.231, 9.828], [1.594, 2.156, 5.672], [10.28, 0.24, 6.025], [2.362, 7.375, 8.696], [4.701, 7.908, 9.625], [1.576, 4.276, 17.703], [8.092, 7.309, 8.214], [8.264, 1.663, 9.375], [1.884, 10.332, 12.407], [4.871, 3.65, 12.224], [3.715, 9.208, 7.471], [7.176, 5.107, 11.155], [8.756, 8.158, 10.537], [5.203, 6.975, 5.829], [7.56, 5.067, 12.74], [8.313, 3.641, 7.798], [6.294, 9.249, 13.097], [9.944, 8.725, 11.463], [0.012, 2.103, 7.823], [10.421, 6.712, 9.026], [4.516, 6.73, 7.269], [3.172, 1.799, 5.949], [5.078, 5.465, 5.204], [3.427, 1.845, 7.56], [10.078, 7.906, 12.83], [9.991, 3.472, 9.973], [3.462, 0.288, 5.393], [4.916, 3.97, 7.516], [4.838, 1.103, 13.314], [6.518, 1.044, 11.378], [9.313, 2.744, 8.691], [1.418, 4.733, 13.173], [0.502, 9.185, 8.131], [5.586, 9.044, 15.692], [4.352, 4.287, 22.037], [1.876, 2.532, 23.795], [4.685, 6.037, 23.849], [9.935, 2.53, 23.85], [1.876, 6.034, 23.796], [1.988, 0.847, 18.167], [8.01, 6.128, 18.288], [3.242, 9.534, 22.322], [7.125, 9.536, 23.794], [5.83, 7.783, 23.424], [0.578, 4.279, 23.424], [4.352, 0.785, 22.038], [1.825, 7.785, 21.836], [0.578, 7.78, 23.423], [1.005, 2.661, 19.839], [4.573, 0.327, 18.161], [0.581, 0.78, 23.425], [8.493, 9.533, 22.322], [3.779, 5.987, 16.506], [3.878, 6.07, 20.151], [9.605, 0.781, 22.037], [2.525, 2.666, 18.574], [7.075, 7.78, 21.836], [1.039, 6.016, 19.654], [1.876, 9.532, 23.795], [4.308, 8.049, 18.382], [7.126, 6.036, 23.796], [6.4, 5.744, 19.61], [9.624, 0.999, 18.245], [5.207, 4.153, 19.968], [1.847, 7.763, 17.69], [6.234, 2.48, 19.452], [10.385, 7.797, 19.859], [10.344, 4.331, 19.906], [3.241, 6.036, 22.322], [5.828, 0.783, 23.424], [4.684, 9.533, 23.849], [7.123, 2.532, 23.794], [2.779, 9.519, 18.505], [6.074, 9.562, 17.531], [9.936, 6.031, 23.847], [1.825, 4.283, 21.839], [8.158, 8.602, 14.891], [8.492, 2.53, 22.323], [8.492, 6.031, 22.322], [4.682, 2.537, 23.85], [3.62, 9.741, 20.304], [6.215, 9.574, 19.798], [8.96, 6.066, 20.232], [9.602, 4.279, 22.038], [9.192, 9.505, 20.314], [3.242, 2.536, 22.322], [7.075, 0.782, 21.838], [8.97, 2.62, 20.255], [5.827, 4.284, 23.425], [5.444, 5.452, 15.68], [7.072, 4.285, 21.839], [7.29, 0.506, 17.106], [1.825, 0.786, 21.837], [9.603, 7.782, 22.035], [5.524, 7.609, 19.889], [6.379, 6.844, 14.45], [9.878, 6.042, 15.466], [5.23, 0.752, 20.054], [4.057, 4.141, 18.382], [4.354, 7.785, 22.035], [9.935, 9.531, 23.849], [10.458, 0.682, 19.866], [6.934, 5.133, 16.911], [2.83, 6.002, 18.261], [3.739, 2.437, 20.255], [6.877, 7.792, 18.22], [8.715, 6.612, 13.83], [0.294, 7.935, 16.249], [1.471, 3.836, 14.537], [2.473, 3.856, 12.23], [1.073, 9.414, 19.608], [9.303, 4.396, 18.188], [9.012, 2.614, 16.048], [8.751, 0.588, 15.46], [0.123, 10.074, 16.234], [0.007, 4.088, 16.128], [1.806, 6.24, 13.386], [0.06, 0.592, 14.015], [3.458, 2.521, 13.993], [6.719, 3.043, 13.166], [1.771, 8.945, 14.814], [8.124, 2.383, 18.1], [6.794, 3.606, 10.595], [5.186, 3.7, 14.843], [2.193, 8.234, 12.82]]}, "structure_after_r2SCAN": {"cell_angstrom": [10.5, 10.5, 29.0], "elements": "Si Si O O O O Si Si O Si Si Si O O Si O O O O O Si Si Si O Si Si O O Si Si O Si O O O O O Si Si O O O O O O O O O O O Si O Si O O O Si O O O Si O O O O O O O O Si Si O O O O O O O O Hf Hf O Hf Hf O O Hf O O Hf Hf O O O Hf O O O O O O O Hf O O Hf Hf Hf Hf O O Hf Hf O O O Hf Hf O O O O O O Hf O O Hf Hf O O O O Hf O O Hf O O O Hf O Hf O O Tm Tm O O O O O Tm O Tm O O Tm Tm O Tm O O Tm", "tags": "01010001011101111101010101100000111011110001101110110101101000011001101012222211222222211221121212121111111222211221222111212212121221111122111111111111111111111111", "positions_angstrom": [[0.085, 1.847, 6.221], [0.97, 7.977, 9.098], [5.733, 1.923, 8.884], [0.707, 2.312, 11.73], [9.48, 2.924, 5.59], [9.494, 8.159, 6.161], [8.336, 3.964, 6.217], [1.346, 10.706, 14.908], [6.788, 7.422, 5.932], [3.84, 4.152, 11.176], [6.88, 2.069, 10.031], [0.621, 0.826, 12.292], [6.843, 3.628, 5.642], [3.785, 5.687, 10.672], [4.722, 7.002, 10.924], [10.511, 4.781, 12.324], [6.199, 6.363, 10.909], [9.935, 10.517, 11.506], [8.656, 5.58, 6.113], [9.358, 7.944, 17.603], [0.212, 9.227, 6.512], [10.008, 3.395, 11.511], [4.4, 2.756, 8.489], [8.671, 2.901, 12.171], [8.275, 7.118, 6.593], [8.907, 6.987, 9.547], [0.985, 8.532, 10.646], [4.267, 8.167, 5.15], [3.259, 9.254, 5.9], [3.869, 7.798, 8.268], [1.657, 8.867, 5.789], [5.261, 3.991, 5.904], [7.592, 1.017, 13.759], [8.523, 5.735, 10.46], [2.547, 1.22, 15.146], [4.216, 2.88, 5.278], [4.237, 7.797, 12.202], [6.406, 0.438, 12.792], [6.795, 8.672, 14.391], [3.638, 3.263, 9.823], [1.594, 2.156, 5.672], [10.28, 0.24, 6.025], [2.362, 7.375, 8.696], [4.7, 7.974, 9.616], [1.302, 4.822, 17.473], [8.092, 7.309, 8.214], [8.309, 1.655, 9.372], [2.008, 10.56, 12.316], [5.002, 3.617, 12.144], [3.715, 9.208, 7.471], [7.165, 5.096, 11.099], [8.839, 8.309, 10.501], [5.203, 6.975, 5.829], [7.442, 5.067, 12.703], [8.313, 3.641, 7.798], [6.573, 9.316, 12.894], [10.03, 8.929, 11.395], [0.012, 2.103, 7.823], [10.433, 6.748, 9.075], [4.516, 6.73, 7.269], [3.172, 1.799, 5.949], [5.078, 5.465, 5.204], [3.427, 1.845, 7.56], [10.16, 8.18, 12.807], [9.987, 3.596, 9.892], [3.462, 0.288, 5.393], [4.916, 3.97, 7.516], [5.111, 1.185, 13.403], [6.587, 1.081, 11.284], [9.313, 2.744, 8.691], [1.473, 4.884, 13.119], [0.502, 9.185, 8.131], [5.674, 9.286, 15.349], [4.261, 4.825, 21.555], [1.785, 3.07, 23.313], [4.594, 6.575, 23.366], [9.843, 3.068, 23.367], [1.785, 6.572, 23.313], [1.713, 1.424, 17.892], [7.807, 6.621, 17.946], [3.151, 10.072, 21.84], [7.034, 10.074, 23.311], [5.739, 8.321, 22.941], [0.487, 4.817, 22.942], [4.261, 1.323, 21.556], [1.733, 8.323, 21.354], [0.486, 8.318, 22.941], [0.841, 3.186, 19.502], [4.352, 0.832, 17.672], [0.489, 1.318, 22.942], [8.402, 10.071, 21.839], [3.701, 6.488, 16.096], [3.708, 6.574, 19.702], [9.513, 1.319, 21.555], [2.344, 3.223, 18.201], [6.984, 8.318, 21.354], [0.866, 6.59, 19.321], [1.785, 10.07, 23.313], [4.05, 8.541, 17.982], [7.035, 6.574, 23.314], [6.233, 6.32, 19.322], [9.556, 1.855, 17.503], [5.046, 4.702, 19.482], [1.581, 8.212, 17.335], [6.031, 3.005, 19.008], [10.23, 8.363, 19.348], [10.262, 4.905, 19.39], [3.15, 6.574, 21.84], [5.736, 1.321, 22.942], [4.593, 10.071, 23.366], [7.031, 3.07, 23.311], [2.516, 10.046, 18.011], [5.887, 10.057, 17.132], [9.844, 6.569, 23.364], [1.734, 4.821, 21.356], [8.347, 8.892, 14.89], [8.4, 3.068, 21.841], [8.401, 6.569, 21.839], [4.591, 3.075, 23.368], [3.42, 10.296, 19.81], [6.011, 10.089, 19.344], [8.804, 6.585, 19.764], [9.511, 4.817, 21.556], [9.018, 10.106, 19.773], [3.151, 3.074, 21.839], [6.983, 1.32, 21.355], [8.808, 3.057, 19.733], [5.736, 4.822, 22.943], [5.353, 5.74, 15.439], [6.981, 4.823, 21.357], [7.131, 1.005, 16.846], [1.734, 1.324, 21.355], [9.512, 8.32, 21.552], [5.314, 8.144, 19.483], [6.637, 7.025, 14.35], [9.736, 6.215, 15.125], [5.02, 1.269, 19.553], [3.884, 4.656, 17.91], [4.262, 8.323, 21.553], [9.843, 10.069, 23.366], [10.267, 1.324, 19.216], [6.617, 5.296, 16.885], [2.703, 6.594, 17.829], [3.593, 2.987, 19.799], [6.644, 8.251, 17.796], [8.757, 6.633, 13.364], [-0.006, 8.228, 15.743], [1.442, 4.0, 14.484], [2.581, 4.002, 12.247], [0.884, 9.983, 19.158], [9.108, 4.897, 17.731], [8.515, 3.112, 15.404], [8.876, 0.899, 15.462], [0.277, 10.393, 16.136], [-0.228, 4.341, 15.842], [1.824, 6.41, 13.285], [0.172, 0.877, 13.902], [3.607, 2.588, 13.822], [6.946, 3.106, 13.488], [1.74, 9.142, 14.623], [7.767, 3.044, 17.644], [6.854, 3.704, 10.349], [5.119, 3.928, 14.772], [2.305, 8.391, 12.697]]}, "notes_on_the_results": {"known_limit": "Where our DFT code holds a lanthanide's 4f shell in the core, it uses pslibrary's PAW files with an added f projector. That projector was set by agreement with VASP, so a repeat in VASP isn't wholly independent. "}, "run_times": ["melt and quench of 2 cells with the learned potential PET-MAD, 64 runs (164 atoms): 2,026 to 4,630 s each on 4 vCPUs (AMD EPYC, Intel Xeon).", "r²SCAN relaxation in our DFT code, 127 runs (164 atoms): 117 to 1,345 s each on 16 vCPUs (AMD EPYC, Intel Xeon).", "HSE06 single point in our DFT code, 4 runs (164 atoms): 503 to 930 s each on 16 vCPUs (AMD EPYC, Intel Xeon)."]}